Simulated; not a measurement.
{"material": "Sr(111) on Ta-ended TaB₂(0001) (aluminium diboride structure)", "family": "metal films on ceramics with which they would react", "design": {"metal": "Sr(111)", "substrate": "TaB2(0001):Ta"}, "interface": "Sr(111) on Ta-ended TaB₂(0001) (aluminium diboride structure)", "metal_structure": "fcc", "model": "A clean film on a clean face, at 0 K. It is strained to a common cell with at least six of its atoms to a layer, and never to a smaller one or a multiple of that, even where the two lattices match, so it usually meets the face at many different sites. The work of adhesion is the work to part them, or twice the metal's surface energy if that is less. The contact angle follows from it by the Young–Dupré equation.", "method": "r²SCAN+rVV10 with PAW at 450 eV, in the DFT code. The learned potential PET-MAD searched for the face's reconstruction and the film's placing, and DFT relaxed the lowest that it found, with the ceramic's lower half held and the film's outer layers rigid. There is no dipole correction. Each material's crystal and surface energy, and an insulator's band edges, were calculated once beforehand, and aren't among this design's timed runs.", "check_against_measurements": {"summary": "This method failed its check. On 45 pairs that would react, changes in the work of adhesion were 1.3 J/m² from those of liquid drops, mostly read at second hand, where 0.45 was allowed and predicting none gives 0.94. Under half of the large changes had the right sign. The drops' works were divided by 0.78, for temperature. A real drop lies on the products of its reaction, while this film lies on the unreacted crystal. The angle was not scored, and the height and any barrier are unchecked.", "properties": {}}, "work_of_adhesion_J_per_m2": 0.86, "work_to_part_J_per_m2": 2.1, "work_to_part_before_sides_relax_J_per_m2": 2.15, "work_to_part_by_PET_MAD_J_per_m2": 1.59, "given_back_as_sides_relax_J_per_m2": {"film": 0.02, "ceramic": 0.03}, "contact_angle_degrees": 0, "metal_surface_energy_J_per_m2": 0.43, "ceramic_surface_energy_mean_of_both_faces_J_per_m2": 2.98, "first_layer_above_highest_ceramic_atom_angstrom": 3.0, "first_layer_to_nearest_ceramic_atom": {"Sr–B": {"least_angstrom": 4.56, "mean_angstrom": 4.64, "film_atoms": 7, "film_atoms_near_the_least": 7, "near_means_within_angstrom": 0.35}, "Sr–Ta": {"least_angstrom": 3.19, "mean_angstrom": 3.29, "film_atoms": 7, "film_atoms_near_the_least": 7, "near_means_within_angstrom": 0.35}}, "in_the_top_angstrom_of_a_cell_of_the_bare_face": "1 Ta", "area_angstrom2": 107.2, "film_principal_strains": [-0.0194, -0.0194], "angle_as_laid_between_film_shortest_in_plane_bond_and_face_shortest_repeat_degrees": 5.2, "k_mesh": [3, 3, 1], "structure_relaxed_by_PET_MAD": {"cell_angstrom": [[-7.716, -8.018, 0.0], [3.086, -10.691, 0.0], [0.0, 0.0, 32.914]], "elements": ["B", "B", "B", "B", "B", "B", "B", "B", "B", "B", "B", "B", "B", "B", "B", "B", "B", "B", "B", "B", "B", "B", "B", "B", "B", "B", "Ta", "Ta", "Ta", "Ta", "Ta", "Ta", "Ta", "Ta", "Ta", "Ta", "Ta", "Ta", "Ta", "B", "B", "B", "B", "B", "B", "B", "B", "B", "B", "B", "B", "B", "B", "B", "B", "B", "B", "B", "B", "B", "B", "B", "B", "B", "B", "Ta", "Ta", "Ta", "Ta", "Ta", "Ta", "Ta", "Ta", "Ta", "Ta", "Ta", "Ta", "Ta", "B", "B", "B", "B", "B", "B", "B", "B", "B", "B", "B", "B", "B", "B", "B", "B", "B", "B", "B", "B", "B", "B", "B", "B", "B", "B", "Ta", "Ta", "Ta", "Ta", "Ta", "Ta", "Ta", "Ta", "Ta", "Ta", "Ta", "Ta", "Ta", "Sr", "Sr", "Sr", "Sr", "Sr", "Sr", "Sr", "Sr", "Sr", "Sr", "Sr", "Sr", "Sr", "Sr", "Sr", "Sr", "Sr", "Sr", "Sr", "Sr", "Sr", "Sr", "Sr", "Sr", "Sr", "Sr", "Sr", "Sr"], "positions_angstrom": [[-3.087, -14.255, 5.5], [-4.63, -11.582, 5.5], [-6.173, -8.909, 5.5], [-1.544, -11.582, 5.5], [-3.087, -8.909, 5.5], [-4.63, -6.236, 5.5], [-0.0, -8.909, 5.5], [-1.544, -6.236, 5.5], [-3.087, -3.564, 5.5], [1.543, -6.236, 5.5], [-0.0, -3.564, 5.5], [1.543, -11.582, 5.5], [-4.63, -16.928, 5.5], [-1.543, -15.146, 5.5], [-3.086, -12.473, 5.5], [-4.629, -9.8, 5.5], [0.0, -12.473, 5.5], [-1.543, -9.8, 5.5], [-3.086, -7.128, 5.5], [1.544, -9.8, 5.5], [0.0, -7.128, 5.5], [-1.543, -4.455, 5.5], [-4.629, -15.146, 5.5], [-6.172, -12.473, 5.5], [0.0, -1.782, 5.5], [-6.172, -7.128, 5.5], [-3.086, -16.037, 7.149], [-4.629, -13.364, 7.149], [-6.172, -10.691, 7.149], [-1.543, -13.364, 7.149], [-3.086, -10.691, 7.149], [-4.629, -8.018, 7.149], [0.0, -10.691, 7.149], [-1.543, -8.018, 7.149], [-3.086, -5.346, 7.149], [1.543, -8.018, 7.149], [0.0, -5.346, 7.149], [-1.543, -2.673, 7.149], [0.0, -0.0, 7.149], [-3.086, -14.255, 8.772], [-4.629, -11.582, 8.772], [-6.172, -8.909, 8.772], [-1.543, -11.582, 8.772], [-3.086, -8.909, 8.772], [-4.629, -6.236, 8.772], [0.0, -8.909, 8.772], [-1.543, -6.236, 8.772], [-3.086, -3.564, 8.772], [1.543, -6.236, 8.772], [0.0, -3.564, 8.772], [1.543, -11.582, 8.772], [-4.629, -16.928, 8.772], [-1.543, -15.146, 8.772], [-3.086, -12.473, 8.772], [-4.629, -9.8, 8.772], [0.0, -12.473, 8.772], [-1.543, -9.8, 8.772], [-3.086, -7.127, 8.772], [1.543, -9.8, 8.772], [-0.0, -7.127, 8.772], [-1.543, -4.455, 8.772], [-4.629, -15.146, 8.772], [-6.172, -12.473, 8.772], [-0.0, -1.782, 8.772], [-6.172, -7.127, 8.772], [-3.085, -16.034, 10.431], [-4.626, -13.369, 10.422], [-6.172, -10.692, 10.404], [-1.543, -13.364, 10.438], [-3.079, -10.693, 10.418], [-4.624, -8.013, 10.412], [-0.001, -10.688, 10.433], [-1.54, -8.019, 10.437], [-3.086, -5.344, 10.432], [1.541, -8.018, 10.437], [-0.004, -5.351, 10.424], [-1.55, -2.672, 10.419], [-0.003, 0.007, 10.414], [-3.086, -14.257, 12.088], [-4.62, -11.594, 12.046], [-6.172, -8.898, 12.035], [-1.542, -11.582, 12.089], [-3.074, -8.908, 12.07], [-4.624, -6.227, 12.079], [-0.0, -8.906, 12.096], [-1.541, -6.238, 12.086], [-3.091, -3.562, 12.091], [1.539, -6.242, 12.077], [-0.013, -3.571, 12.045], [1.533, -11.576, 12.069], [-4.633, -16.919, 12.08], [-1.543, -15.141, 12.091], [-3.082, -12.478, 12.079], [-4.616, -9.799, 12.04], [-0.006, -12.473, 12.087], [-1.538, -9.801, 12.091], [-3.08, -7.12, 12.079], [1.538, -9.792, 12.088], [-0.002, -7.127, 12.095], [-1.551, -4.455, 12.074], [-4.628, -15.144, 12.083], [-6.176, -12.487, 12.049], [-0.013, -1.776, 12.04], [-6.17, -7.113, 12.062], [-3.083, -16.05, 13.66], [-4.646, -13.359, 13.635], [-6.172, -10.69, 13.522], [-1.553, -13.364, 13.682], [-3.11, -10.698, 13.626], [-4.629, -8.04, 13.586], [0.01, -10.7, 13.666], [-1.552, -8.026, 13.678], [-3.074, -5.346, 13.668], [1.55, -8.005, 13.681], [-0.002, -5.322, 13.641], [-1.52, -2.66, 13.619], [3.11, -10.702, 13.592], [-5.485, -18.179, 16.684], [-3.679, -14.418, 16.735], [-9.576, -18.584, 16.718], [-7.868, -14.783, 16.742], [-2.997, -21.699, 16.572], [-8.904, -25.834, 16.666], [-7.217, -22.047, 16.711], [-7.419, -19.616, 20.391], [-5.654, -15.801, 20.407], [-3.906, -11.974, 20.37], [-9.845, -16.178, 20.393], [-4.988, -23.044, 20.377], [-3.228, -19.235, 20.343], [-9.178, -23.439, 20.392], [-9.408, -21.02, 23.912], [-7.644, -17.202, 23.912], [-5.881, -13.383, 23.912], [-4.117, -9.565, 23.912], [-6.983, -24.456, 23.912], [-5.219, -20.638, 23.912], [-3.456, -16.82, 23.912], [-5.44, -18.22, 27.414], [-3.676, -14.402, 27.414], [-9.628, -18.602, 27.414], [-7.865, -14.783, 27.414], [-3.015, -21.656, 27.414], [-8.967, -25.856, 27.414], [-7.203, -22.038, 27.414]]}, "structure_relaxed_by_DFT": {"cell_angstrom": [[-7.716, -8.018, 0.0], [3.086, -10.691, 0.0], [0.0, 0.0, 32.914]], "elements": ["B", "B", "B", "B", "B", "B", "B", "B", "B", "B", "B", "B", "B", "B", "B", "B", "B", "B", "B", "B", "B", "B", "B", "B", "B", "B", "Ta", "Ta", "Ta", "Ta", "Ta", "Ta", "Ta", "Ta", "Ta", "Ta", "Ta", "Ta", "Ta", "B", "B", "B", "B", "B", "B", "B", "B", "B", "B", "B", "B", "B", "B", "B", "B", "B", "B", "B", "B", "B", "B", "B", "B", "B", "B", "Ta", "Ta", "Ta", "Ta", "Ta", "Ta", "Ta", "Ta", "Ta", "Ta", "Ta", "Ta", "Ta", "B", "B", "B", "B", "B", "B", "B", "B", "B", "B", "B", "B", "B", "B", "B", "B", "B", "B", "B", "B", "B", "B", "B", "B", "B", "B", "Ta", "Ta", "Ta", "Ta", "Ta", "Ta", "Ta", "Ta", "Ta", "Ta", "Ta", "Ta", "Ta", "Sr", "Sr", "Sr", "Sr", "Sr", "Sr", "Sr", "Sr", "Sr", "Sr", "Sr", "Sr", "Sr", "Sr", "Sr", "Sr", "Sr", "Sr", "Sr", "Sr", "Sr", "Sr", "Sr", "Sr", "Sr", "Sr", "Sr", "Sr"], "positions_angstrom": [[-3.087, -14.255, 5.5], [-4.63, -11.582, 5.5], [-6.173, -8.909, 5.5], [-1.544, -11.582, 5.5], [-3.087, -8.909, 5.5], [-4.63, -6.236, 5.5], [-0.0, -8.909, 5.5], [-1.544, -6.236, 5.5], [-3.087, -3.564, 5.5], [1.543, -6.236, 5.5], [-0.0, -3.564, 5.5], [1.543, -11.582, 5.5], [-4.63, -16.928, 5.5], [-1.543, -15.146, 5.5], [-3.086, -12.473, 5.5], [-4.629, -9.8, 5.5], [0.0, -12.473, 5.5], [-1.543, -9.8, 5.5], [-3.086, -7.128, 5.5], [1.544, -9.8, 5.5], [0.0, -7.128, 5.5], [-1.543, -4.455, 5.5], [-4.629, -15.146, 5.5], [-6.172, -12.473, 5.5], [0.0, -1.782, 5.5], [-6.172, -7.128, 5.5], [-3.086, -16.037, 7.149], [-4.629, -13.364, 7.149], [-6.172, -10.691, 7.149], [-1.543, -13.364, 7.149], [-3.086, -10.691, 7.149], [-4.629, -8.018, 7.149], [0.0, -10.691, 7.149], [-1.543, -8.018, 7.149], [-3.086, -5.346, 7.149], [1.543, -8.018, 7.149], [0.0, -5.346, 7.149], [-1.543, -2.673, 7.149], [0.0, -0.0, 7.149], [-3.086, -14.255, 8.772], [-4.629, -11.582, 8.772], [-6.172, -8.909, 8.772], [-1.543, -11.582, 8.772], [-3.086, -8.909, 8.772], [-4.629, -6.236, 8.772], [0.0, -8.909, 8.772], [-1.543, -6.236, 8.772], [-3.086, -3.564, 8.772], [1.543, -6.236, 8.772], [0.0, -3.564, 8.772], [1.543, -11.582, 8.772], [-4.629, -16.928, 8.772], [-1.543, -15.146, 8.772], [-3.086, -12.473, 8.772], [-4.629, -9.8, 8.772], [0.0, -12.473, 8.772], [-1.543, -9.8, 8.772], [-3.086, -7.127, 8.772], [1.543, -9.8, 8.772], [0.0, -7.127, 8.772], [-1.543, -4.455, 8.772], [-4.629, -15.146, 8.772], [-6.172, -12.473, 8.772], [0.0, -1.782, 8.772], [-6.172, -7.127, 8.772], [-3.086, -16.031, 10.423], [-4.629, -13.37, 10.424], [-6.174, -10.695, 10.414], [-1.544, -13.366, 10.426], [-3.08, -10.695, 10.42], [-4.625, -8.015, 10.418], [-0.002, -10.69, 10.424], [-1.538, -8.017, 10.425], [-3.085, -5.344, 10.425], [1.541, -8.015, 10.426], [-0.003, -5.351, 10.425], [-1.55, -2.674, 10.422], [-0.004, 0.005, 10.419], [-3.087, -14.258, 12.104], [-4.627, -11.592, 12.063], [-6.171, -8.905, 12.042], [-1.539, -11.584, 12.098], [-3.071, -8.91, 12.074], [-4.623, -6.23, 12.084], [0.0, -8.906, 12.107], [-1.542, -6.242, 12.104], [-3.092, -3.565, 12.101], [1.536, -6.245, 12.1], [-0.008, -3.57, 12.065], [1.533, -11.573, 12.075], [-4.634, -16.918, 12.087], [-1.542, -15.143, 12.103], [-3.081, -12.484, 12.09], [-4.622, -9.804, 12.049], [-0.009, -12.475, 12.095], [-1.536, -9.803, 12.095], [-3.079, -7.122, 12.088], [1.538, -9.793, 12.091], [-0.002, -7.13, 12.111], [-1.554, -4.457, 12.092], [-4.627, -15.145, 12.103], [-6.176, -12.482, 12.072], [-0.009, -1.781, 12.051], [-6.168, -7.114, 12.065], [-3.077, -16.059, 13.63], [-4.652, -13.344, 13.618], [-6.176, -10.675, 13.534], [-1.549, -13.361, 13.654], [-3.115, -10.696, 13.585], [-4.637, -8.046, 13.557], [0.011, -10.695, 13.638], [-1.56, -8.033, 13.649], [-3.085, -5.352, 13.644], [1.553, -8.02, 13.656], [-0.003, -5.315, 13.621], [-1.524, -2.652, 13.591], [3.114, -10.703, 13.561], [-5.483, -18.231, 16.645], [-3.662, -14.444, 16.663], [-9.601, -18.598, 16.648], [-7.855, -14.829, 16.655], [-3.005, -21.759, 16.698], [-8.942, -25.857, 16.645], [-7.209, -22.072, 16.653], [-7.42, -19.626, 20.304], [-5.656, -15.816, 20.31], [-3.897, -11.989, 20.297], [-9.845, -16.19, 20.304], [-4.986, -23.063, 20.3], [-3.23, -19.251, 20.285], [-9.178, -23.45, 20.308], [-9.406, -21.017, 23.855], [-7.643, -17.199, 23.855], [-5.879, -13.38, 23.855], [-4.116, -9.562, 23.855], [-6.981, -24.453, 23.855], [-5.218, -20.635, 23.855], [-3.454, -16.817, 23.855], [-5.438, -18.217, 27.357], [-3.675, -14.399, 27.357], [-9.627, -18.599, 27.357], [-7.863, -14.78, 27.357], [-3.013, -21.653, 27.357], [-8.965, -25.853, 27.357], [-7.202, -22.035, 27.357]]}, "work_of_adhesion_is_capped": "The calculated work to part is larger than the metal's own work of cohesion, so the work of adhesion is the latter. The work to part is the interface's, and a margin of under about 0.1 J/m² doesn't settle which would break first.", "notes_on_the_results": {"warnings": ["By PET-MAD's energies of known phases, these two would react, by 0.10 eV an atom. This is their contact before any new phase has grown."]}, "run_times": ["search of a film's placings with PET-MAD (145 atoms): 107 s on 16 vCPUs (AMD EPYC).", "r²SCAN+rVV10 relaxation of a slab, 5 runs (28 to 145 atoms): 30 to 430 s each on 16 vCPUs (AMD EPYC, Intel Xeon)."]}